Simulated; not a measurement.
{"formula": "(NH4)(N3O4)", "space_group": "P2_1/c", "property": "Bader charges", "method": {"name": "r²SCAN+rVV10, with Bader's analysis of the density", "program": "our DFT code", "known_error": "In our tests on over 100 crystals, our DFT code's and VASP's mean charges of an element differed by 0.01 e in the median, and by about 0.3 e at most, in perchlorates, where our DFT code's match a calculation with all the electrons."}, "notes": ["Sites are numbered by element in the order of the structure's list, and are given only where an element's atoms differ by 0.05 e or more.", "A Bader charge is not an oxidation state: in a salt it's usually smaller, and in an alloy it also counts how the atoms share the space.", "Our own script averages the atoms' charges, and gives any maximum of the density on a bond between two like atoms of a non-metal or metalloid to those atoms.", "The remaining notes are on the crystal's structure and ground state.", "In a crystal of molecules, the gap in r²SCAN+rVV10 was typically 35 to 45% narrower than by G₀W₀ in our tests."], "values": {"mean_charges_e": {"N": 0.02, "H": 0.5, "O": -0.52}, "charges_of_unlike_sites_e": {"N1": 0.68, "N2": -1.15, "N3": -0.13, "N4": 0.66, "O1": -0.51, "O2": -0.52, "O3": -0.48, "O4": -0.57}, "mean_basin_volumes_Å3": {"N": 9.8, "H": 2.5, "O": 14.3}}, "structure": {"cell": {"a": 6.939, "b": 11.337, "c": 5.503, "beta": 100.45}, "sites": [["N", "4e", 0.099, 0.1238, 0.1009], ["N", "4e", 0.2693, 0.6205, 0.9652], ["N", "4e", 0.2961, 0.1052, 0.1407], ["N", "4e", 0.3816, 0.1295, 0.9436], ["H", "4e", 0.1715, 0.6884, 0.9633], ["H", "4e", 0.191, 0.5437, 0.9246], ["H", "4e", 0.3543, 0.6164, 0.1383], ["H", "4e", 0.3528, 0.6343, 0.8319], ["O", "4e", 0.0151, 0.1948, 0.9489], ["O", "4e", 0.0145, 0.0691, 0.2459], ["O", "4e", 0.2974, 0.1301, 0.7283], ["O", "4e", 0.436, 0.6418, 0.4974]], "relaxed_in": "r²SCAN+rVV10", "starting_structure": "a measured one from the Crystallography Open Database"}, "ground_state": {"method": "r²SCAN+rVV10", "program": "our DFT code", "energy_above_hull_meV_per_atom": 327, "magnetic_order": "none"}, "notes_on_the_results": {"notes": ["The remaining notes are on the crystal's structure and ground state.", "Its volume ends 5% smaller than in the measured structure from which it began. The calculation leaves out thermal and zero-point expansion."]}, "run_times": {"this_property": ["Our DFT code, r²SCAN+rVV10 single point with Bader charges (48 atoms, 108 k-points): 22 s on 16 vCPUs (AMD EPYC)."]}}